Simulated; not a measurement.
{"formula": "Zr2ON2", "space_group": "P1", "property": "spin–orbit splittings at the band edges", "method": {"name": "r²SCAN with spin–orbit coupling", "program": "dft", "known_error": "In our tests on 11 semiconductors with no atom heavier than tellurium, r²SCAN's split-off energies were typically 5% under the measured ones (in Carrier and Wei, arXiv:cond-mat/0403409), while its gaps are usually too narrow, and its spin splittings have had only one test against measurement (Sakano et al., arXiv:1205.3005)."}, "notes": ["The bands, and so the gap, were made self-consistent with spin–orbit coupling, with no atom moved.", "Coordinates of k are in the reciprocal axes of the conventional cell.", "The remaining notes are on the crystal's structure and ground state.", "The gap in r²SCAN is typically 20 to 30% too narrow, by our tests."], "values": {"r²SCAN_gap_without_the_coupling_eV": 2.15, "r²SCAN_gap_with_the_coupling_eV": 2.15, "valence_top_at": "near k = (0.27, −0.29, 0.31)", "conduction_bottom_at": "Γ", "valence_spin_splitting_meV": 3, "conduction_spin_splitting_meV": 0, "conduction_spin_splitting_coefficient_α_eV_Å": "under 0.05"}, "structure": {"cell": {"a": 8.774, "b": 8.785, "c": 8.788, "alpha": 109.33, "beta": 109.42, "gamma": 109.57}, "sites": [["Zr", "1a", 0, 0, 0], ["Zr", "1a", 0.0009, 0.4996, 0.4982], ["Zr", "1a", 0.0325, 0.7921, 0.2606], ["Zr", "1a", 0.2162, 0.76, 0.9713], ["Zr", "1a", 0.2452, 0.0415, 0.788], ["Zr", "1a", 0.2608, 0.5471, 0.3044], ["Zr", "1a", 0.2993, 0.2659, 0.5469], ["Zr", "1a", 0.4742, 0.7239, 0.7616], ["Zr", "1a", 0.4998, 0.0092, 0.5067], ["Zr", "1a", 0.512, 0.5285, 0.0211], ["Zr", "1a", 0.5283, 0.2897, 0.2566], ["Zr", "1a", 0.7173, 0.7691, 0.475], ["Zr", "1a", 0.7475, 0.977, 0.2198], ["Zr", "1a", 0.7566, 0.4806, 0.7247], ["Zr", "1a", 0.7872, 0.2608, 0.0491], ["Zr", "1a", 0.9647, 0.2255, 0.7516], ["O", "1a", 0.0393, 0.0607, 0.2806], ["O", "1a", 0.0423, 0.2836, 0.036], ["O", "1a", 0.2314, 0.2816, 0.7739], ["O", "1a", 0.2388, 0.7825, 0.7346], ["O", "1a", 0.2801, 0.7779, 0.2372], ["O", "1a", 0.5365, 0.2708, 0.9872], ["O", "1a", 0.729, 0.249, 0.7816], ["O", "1a", 0.7798, 0.5627, 0.5269], ["N", "1a", 0.014, 0.4763, 0.7462], ["N", "1a", 0.2266, 0.4616, 0.4955], ["N", "1a", 0.2618, 0.9985, 0.5411], ["N", "1a", 0.2769, 0.0429, 0.0489], ["N", "1a", 0.4545, 0.4933, 0.2327], ["N", "1a", 0.4671, 0.7499, 0.0211], ["N", "1a", 0.4954, 0.2425, 0.4667], ["N", "1a", 0.5096, 0.7846, 0.5502], ["N", "1a", 0.5469, 0.5211, 0.783], ["N", "1a", 0.7339, 0.9814, 0.9652], ["N", "1a", 0.7437, 0.0292, 0.4793], ["N", "1a", 0.7612, 0.2437, 0.2797], ["N", "1a", 0.7753, 0.7426, 0.2476], ["N", "1a", 0.9587, 0.7411, 0.9785], ["N", "1a", 0.9716, 0.966, 0.7366], ["N", "1a", 0.9947, 0.5443, 0.2676]], "relaxed_in": "r²SCAN", "starting_structure": "a calculated one from the Materials Project"}, "ground_state": {"method": "r²SCAN", "program": "dft", "energy_above_hull_meV_per_atom": 0, "magnetic_order": "none"}, "notes_on_the_results": {"notes": ["Without the coupling, neither edge is a threefold level that lies clear of the other bands, so no split-off energy is given.", "Spins at the valence edge: the band's two branches lie 3.0 meV apart. The edge is a valley away from the k-points at which time reversal makes them meet, so it has no linear coefficient.", "Spins at the conduction edge: the band's two branches lie within 1 meV of each other. Near Γ they have no splitting that is linear in k, or one with a coefficient under 0.05 eV Å. The fit gives about 0.013, which is too small to be resolved here."]}, "run_times": {"this_property": ["r²SCAN+SOC single point with band energies (40 atoms, 3×3×3 k-mesh, with a search for the band edges over many further k-points): 6.9 min on 16 vCPUs (Intel Xeon)."]}}